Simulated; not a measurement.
{"material": "amorphous Mg₀.₇Ta₀.₃O₁.₄₅ on monolayer MoS₂", "family": "amorphous insulators on monolayer channels", "design": {"channel": "MoS2", "host": "Mg", "guest": "Ta", "share": 0.3, "nitrogen": 0}, "what": "one cell of amorphous Mg₀.₇Ta₀.₃O₁.₄₅", "formula": "Mg33Ta14O68", "method": "Quenched from the melt with the learned potential PET-MAD, which also gave the vibrations, and relaxed with its cell in r²SCAN (our DFT code). The gap with vibrations is from one snapshot, so its difference from the gap at rest is noisy. A gap is at Γ. It passes over one filled level for every 20 anions, and up to as many empty ones that are spread over fewer than ten atoms. The optical permittivity is from r²SCAN in VASP.", "check_against_measurements": {"summary": "This method failed its check, against 20 barriers for holes by photoemission on MoS₂ and WS₂ of one or more layers. A change of insulator was 1.31 eV off (root mean square), where 0.5 was allowed and predicting no change gives 1.28. The values were 1.0 eV off, and the worst, one each of TiO₂ and ZnO, 2.5 eV. Three changes of channel on silica were 0.95 eV off, against 0.57. Six conduction edges by internal photoemission were from 0.4 eV too low to 1.4 eV too high. These figures are from before hydrogen was tethered to the anions in the melt. The channel's gap, which the barrier for electrons subtracts, is unchecked, as are the density, the permittivity and the bonds.", "properties": {}}, "caveats": ["By our own rule, a cell is partly crystallised if its cations' strongest Bragg peak is over half a perfect crystal's. Glassy ones have 0.15 to 0.4 of it, and some lie between.", "The hybrid's gaps of these glasses can miss those of real films by about 2 eV either way. Silica's is 9.9 eV against a measured 8.9 (Afanas'ev and Stesmans, 2000)."], "quench_ps": 13.8, "partly_crystallised": false, "density_g_cm3": 5.154, "optical_permittivity_zz": 3.25, "gap_ev": {"r2scan": 4.138, "hse06": 5.01, "dielectric_dependent_pbe0": 6.324, "dielectric_dependent_pbe0_with_vibrations": 6.232}, "cations": {"Mg": {"anions_around": 4.97, "median_bond_angstrom": 2.04}, "Ta": {"anions_around": 5.5, "median_bond_angstrom": 1.948}}, "largest_force_left_ev_angstrom": 0.062, "structure_from_learned_potential": {"lattice_angstrom": [[11.299, 0.0, 0.0], [0.0, 11.299, 0.0], [0.0, 0.0, 11.299]], "sites_fractional": [["O", 0.941, 0.8261, 0.8238], ["Mg", 0.1109, 0.8107, 0.7731], ["O", 0.6917, 0.255, 0.9355], ["O", 0.1706, 0.4959, 0.2385], ["Mg", 0.2392, 0.2954, 0.9015], ["O", 0.0412, 0.8, 0.5927], ["Ta", 0.8127, 0.4895, 0.2489], ["Ta", 0.9223, 0.7118, 0.9441], ["Mg", 0.3194, 0.5844, 0.2135], ["O", 0.3337, 0.6054, 0.879], ["O", 0.4618, 0.8705, 0.3548], ["Mg", 0.6943, 0.2432, 0.112], ["O", 0.667, 0.7263, 0.7652], ["Ta", 0.7577, 0.2874, 0.7843], ["O", 0.1108, 0.9733, 0.1756], ["Ta", 0.2175, 0.1082, 0.1806], ["Mg", 0.0617, 0.4798, 0.1007], ["Mg", 0.5984, 0.7559, 0.3259], ["O", 0.4252, 0.8072, 0.7292], ["Ta", 0.5761, 0.8591, 0.8106], ["O", 0.9658, 0.7779, 0.3121], ["O", 0.0808, 0.1944, 0.2305], ["O", 0.8883, 0.5754, 0.851], ["O", 0.7173, 0.0971, 0.5175], ["O", 0.7419, 0.2399, 0.2983], ["Ta", 0.5738, 0.0772, 0.6255], ["O", 0.9297, 0.3703, 0.1984], ["O", 0.4877, 0.0271, 0.7814], ["Mg", 0.0055, 0.4104, 0.4746], ["O", 0.0243, 0.2044, 0.6538], ["O", 0.2462, 0.1725, 0.7807], ["Mg", 0.4528, 0.8277, 0.5561], ["O", 0.0598, 0.5871, 0.4574], ["O", 0.5107, 0.2229, 0.537], ["O", 0.324, 0.7171, 0.4555], ["O", 0.9612, 0.4704, 0.6367], ["O", 0.7819, 0.2986, 0.5972], ["Mg", 0.5968, 0.7224, 0.0719], ["Ta", 0.9052, 0.2091, 0.2642], ["O", 0.942, 0.8447, 0.0661], ["O", 0.7377, 0.6458, 0.2768], ["Mg", 0.5889, 0.1117, 0.9057], ["Mg", 0.0749, 0.6397, 0.2921], ["O", 0.904, 0.3254, 0.8409], ["Mg", 0.9487, 0.0139, 0.0949], ["Mg", 0.6638, 0.2713, 0.4552], ["Ta", 0.4752, 0.5419, 0.488], ["O", 0.4013, 0.4791, 0.349], ["O", 0.5615, 0.108, 0.0839], ["O", 0.6277, 0.8719, 0.182], ["O", 0.9348, 0.5864, 0.1814], ["Mg", 0.1138, 0.9581, 0.5655], ["O", 0.0664, 0.6533, 0.0051], ["O", 0.8835, 0.0345, 0.2755], ["Mg", 0.1622, 0.0326, 0.8815], ["Mg", 0.3444, 0.7822, 0.8845], ["O", 0.9586, 0.0151, 0.5063], ["O", 0.2381, 0.1535, 0.026], ["O", 0.3452, 0.9767, 0.1975], ["O", 0.3889, 0.4589, 0.1016], ["Mg", 0.8499, 0.7505, 0.1784], ["Mg", 0.5276, 0.4889, 0.2106], ["O", 0.6268, 0.9139, 0.6393], ["Mg", 0.0171, 0.9381, 0.3376], ["Mg", 0.3255, 0.0378, 0.6953], ["O", 0.2232, 0.7365, 0.2185], ["O", 0.6768, 0.4198, 0.1714], ["O", 0.19, 0.3918, 0.7452], ["O", 0.6797, 0.4387, 0.7463], ["Ta", 0.1768, 0.2573, 0.6371], ["O", 0.5547, 0.6879, 0.5039], ["Ta", 0.3002, 0.83, 0.3382], ["O", 0.6077, 0.4477, 0.4896], ["Mg", 0.7017, 0.7676, 0.5907], ["Mg", 0.7136, 0.5819, 0.8527], ["O", 0.3108, 0.2011, 0.2929], ["Ta", 0.0058, 0.6392, 0.6028], ["Ta", 0.434, 0.4954, 0.9485], ["O", 0.4363, 0.0064, 0.5546], ["O", 0.9981, 0.0686, 0.9326], ["Mg", 0.7833, 0.477, 0.5845], ["O", 0.8425, 0.4684, 0.4088], ["Mg", 0.125, 0.8164, 0.0791], ["Mg", 0.8669, 0.9882, 0.8443], ["O", 0.833, 0.6557, 0.5722], ["Mg", 0.5131, 0.3527, 0.6921], ["O", 0.493, 0.6571, 0.2072], ["Mg", 0.8418, 0.7177, 0.409], ["O", 0.6924, 0.9652, 0.8796], ["O", 0.5803, 0.5624, 0.9639], ["O", 0.5016, 0.8129, 0.9556], ["O", 0.8634, 0.1758, 0.0968], ["Mg", 0.2673, 0.5434, 0.7269], ["O", 0.1806, 0.9549, 0.7188], ["O", 0.566, 0.0769, 0.3298], ["Mg", 0.0219, 0.4548, 0.8113], ["O", 0.7236, 0.8373, 0.4259], ["O", 0.2521, 0.1345, 0.5522], ["O", 0.189, 0.9306, 0.4067], ["O", 0.407, 0.4917, 0.6292], ["Ta", 0.5182, 0.996, 0.1996], ["O", 0.4194, 0.3619, 0.8542], ["O", 0.9406, 0.2438, 0.4332], ["Mg", 0.9768, 0.2396, 0.9736], ["O", 0.5997, 0.2049, 0.7392], ["O", 0.0956, 0.3722, 0.9697], ["Mg", 0.3894, 0.1359, 0.4388], ["O", 0.2013, 0.8609, 0.9304], ["O", 0.8233, 0.1196, 0.7319], ["O", 0.7676, 0.6995, 0.018], ["Mg", 0.2439, 0.3656, 0.3323], ["O", 0.12, 0.6321, 0.7327], ["Ta", 0.8839, 0.148, 0.5716], ["Mg", 0.7337, 0.9974, 0.3717], ["O", 0.1732, 0.3529, 0.4943]]}, "structure_after_r2scan": {"lattice_angstrom": [[11.174, 0.122, 0.184], [0.122, 11.267, 0.059], [0.184, 0.059, 11.325]], "sites_fractional": [["O", 0.9394, 0.8259, 0.8301], ["Mg", 0.1086, 0.81, 0.7721], ["O", 0.6865, 0.2557, 0.9346], ["O", 0.1661, 0.4873, 0.2406], ["Mg", 0.2431, 0.2898, 0.8927], ["O", 0.0466, 0.8029, 0.594], ["Ta", 0.8074, 0.4747, 0.2466], ["Ta", 0.9221, 0.7098, 0.9503], ["Mg", 0.3129, 0.5792, 0.2203], ["O", 0.3305, 0.607, 0.8796], ["O", 0.4608, 0.875, 0.3672], ["Mg", 0.6917, 0.2477, 0.109], ["O", 0.6641, 0.7311, 0.7643], ["Ta", 0.7575, 0.2926, 0.7849], ["O", 0.1096, 0.9694, 0.1788], ["Ta", 0.2205, 0.0985, 0.176], ["Mg", 0.0638, 0.4774, 0.097], ["Mg", 0.5942, 0.7553, 0.3296], ["O", 0.4192, 0.8306, 0.7283], ["Ta", 0.5776, 0.8686, 0.8123], ["O", 0.9518, 0.7671, 0.3129], ["O", 0.0844, 0.1939, 0.2246], ["O", 0.8897, 0.5748, 0.8577], ["O", 0.7206, 0.1062, 0.5145], ["O", 0.7545, 0.2822, 0.3068], ["Ta", 0.5762, 0.09, 0.6267], ["O", 0.936, 0.3663, 0.1857], ["O", 0.4932, 0.0366, 0.7852], ["Mg", 0.016, 0.4149, 0.4741], ["O", 0.0254, 0.2055, 0.6553], ["O", 0.2579, 0.1663, 0.7715], ["Mg", 0.4701, 0.8439, 0.5548], ["O", 0.0715, 0.5898, 0.4579], ["O", 0.5069, 0.2297, 0.5354], ["O", 0.3329, 0.6849, 0.4307], ["O", 0.965, 0.4716, 0.6359], ["O", 0.7856, 0.3039, 0.5975], ["Mg", 0.5883, 0.7285, 0.0705], ["Ta", 0.912, 0.2113, 0.2667], ["O", 0.9373, 0.8418, 0.0731], ["O", 0.7156, 0.6292, 0.2745], ["Mg", 0.5853, 0.1174, 0.9088], ["Mg", 0.0669, 0.6339, 0.2884], ["O", 0.9024, 0.3245, 0.8454], ["Mg", 0.9445, 0.0111, 0.099], ["Mg", 0.6641, 0.2861, 0.4604], ["Ta", 0.4652, 0.5503, 0.4849], ["O", 0.4121, 0.4695, 0.3453], ["O", 0.5609, 0.1087, 0.0863], ["O", 0.6324, 0.8689, 0.1822], ["O", 0.9221, 0.5807, 0.176], ["Mg", 0.1231, 0.9634, 0.5627], ["O", 0.0689, 0.6501, 0.0081], ["O", 0.8833, 0.0394, 0.2841], ["Mg", 0.1582, 0.03, 0.883], ["Mg", 0.3427, 0.7822, 0.8839], ["O", 0.9609, 0.0145, 0.5072], ["O", 0.2413, 0.1427, 0.0203], ["O", 0.3497, 0.9625, 0.1948], ["O", 0.39, 0.4631, 0.1044], ["Mg", 0.8327, 0.7492, 0.1812], ["Mg", 0.5327, 0.505, 0.2067], ["O", 0.631, 0.9216, 0.6378], ["Mg", 0.0117, 0.9225, 0.3443], ["Mg", 0.3329, 0.0144, 0.7053], ["O", 0.2159, 0.7312, 0.2136], ["O", 0.6748, 0.4218, 0.1544], ["O", 0.1887, 0.384, 0.7412], ["O", 0.6826, 0.4468, 0.7493], ["Ta", 0.1823, 0.2479, 0.6327], ["O", 0.5524, 0.6911, 0.5084], ["Ta", 0.3074, 0.8151, 0.3278], ["O", 0.6058, 0.4554, 0.4994], ["Mg", 0.706, 0.7716, 0.592], ["Mg", 0.7142, 0.5882, 0.8555], ["O", 0.3159, 0.188, 0.286], ["Ta", 0.0101, 0.6428, 0.6014], ["Ta", 0.4325, 0.4971, 0.9495], ["O", 0.4416, 0.0165, 0.5598], ["O", 0.9942, 0.0703, 0.9372], ["Mg", 0.7863, 0.4817, 0.5861], ["O", 0.8525, 0.4852, 0.4072], ["Mg", 0.1223, 0.811, 0.08], ["Mg", 0.8683, 0.9913, 0.8471], ["O", 0.8355, 0.6574, 0.5768], ["Mg", 0.5143, 0.3667, 0.6853], ["O", 0.4751, 0.6732, 0.2101], ["Mg", 0.8299, 0.6853, 0.4051], ["O", 0.6923, 0.9679, 0.8825], ["O", 0.5751, 0.5707, 0.9648], ["O", 0.4957, 0.8204, 0.9546], ["O", 0.8563, 0.1733, 0.1053], ["Mg", 0.2626, 0.5364, 0.7347], ["O", 0.1732, 0.9571, 0.7212], ["O", 0.5769, 0.0762, 0.3281], ["Mg", 0.0204, 0.4513, 0.8079], ["O", 0.7242, 0.8275, 0.4221], ["O", 0.2387, 0.1171, 0.5406], ["O", 0.1902, 0.9048, 0.405], ["O", 0.3991, 0.4986, 0.6279], ["Ta", 0.5228, 0.9955, 0.2027], ["O", 0.4186, 0.3657, 0.8535], ["O", 0.9505, 0.2464, 0.4326], ["Mg", 0.9741, 0.242, 0.9804], ["O", 0.5984, 0.218, 0.7359], ["O", 0.0985, 0.3681, 0.9669], ["Mg", 0.3893, 0.1339, 0.439], ["O", 0.1973, 0.8606, 0.9308], ["O", 0.8217, 0.1214, 0.7316], ["O", 0.7611, 0.7037, 0.0187], ["Mg", 0.2543, 0.3587, 0.3273], ["O", 0.1175, 0.6307, 0.7346], ["Ta", 0.8883, 0.1515, 0.5714], ["Mg", 0.7361, 0.9915, 0.3814], ["O", 0.185, 0.3474, 0.4917]]}, "run_times": ["r²SCAN and HSE06 on the channel in our DFT code, 2 runs (3 to 12 atoms): 8 to 30 s each on 16 vCPUs (AMD EPYC, Intel Xeon).", "melt, quench and vibrations of the glass with PET-MAD, 6 runs (115 atoms): 2,219 to 2,625 s each on 4 vCPUs (AMD EPYC).", "r²SCAN relaxation of the glass in our DFT code, 6 runs (115 atoms): 159 to 523 s each on 16 vCPUs (AMD EPYC).", "levels of the glass in our DFT code, once with HSE06 and twice with dielectric-dependent PBE0, 6 runs (115 atoms): 299 to 588 s each on 16 vCPUs (AMD EPYC).", "melt and quench of the film with PET-MAD, 16 runs (142 atoms): 859 to 3,323 s each on 4 vCPUs (AMD EPYC, Intel Xeon).", "relaxation of the sheet on the film with PET-MAD and D3, 16 runs (178 atoms): 377 to 754 s each on 4 vCPUs (AMD EPYC, Intel Xeon).", "r²SCAN+rVV10 relaxation of the stack in our DFT code, 16 runs (178 atoms): 63 to 123 s each on 16 vCPUs (AMD EPYC)."]}